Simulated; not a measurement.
{"material": "Hf0.75Zr0.25O2 with Ca on 6.25% of the cation sites and compensating vacancies on 3.12% of the O sites, stress-free", "wanted": "its permittivity, stiffness and piezoelectric constants", "series": ["Fluorite oxides with 2 Ca on cation sites and 2 anion vacancies, in a cell of 32 formula units, stress-free: the host changes", "Hf0.75Zr0.25O2 with 2 X on cation sites and 2 anion vacancies, in a cell of 32 formula units, stress-free: the element X changes", "Hf0.75Zr0.25O2 with n Ca on cation sites and n anion vacancies, in a cell of 32 formula units, stress-free: the number n changes"], "method": "Plane-wave PAW DFT in our DFT code, at 0 K, in a neutral periodic cell of 32 formula units, Hf23Zr7Ca2O62, with a smooth cutoff centred at 570 eV (510 in HSE06). Structures were searched with the learned potential PET-MAD, and relaxed on the forces of r²SCAN+rVV10. The cations are in one fixed quasi-random arrangement. Vacancies and guest anions are on the lowest sites that a search of each stress-free phase found. The search for the tetragonal phase leans against forms in which Hf and Zr lose their eighth bond, so such a form can lie lower. The cell's edges are relaxed and its angles held, but for the monoclinic one. Values in r²SCAN, PBEsol, LDA and HSE06 are each relaxed again in that functional, on its own lattice. Gaps are between the last filled and the first empty level on four k-points that include Γ, after a search for lower electronic states. Optical permittivities and Born charges are by perturbation theory, on k-points that our DFT code refines. The ions' harmonic response, the stiffness and the Berry phases are by finite differences on the k-point (¼, ¼, ¼), and in HSE06 on those four points.", "definitions": "Permittivities are relative and at fixed strain, stiffnesses are at fixed field, and piezoelectric constants are the proper ones. All are those of one domain, with no part from moving walls, hopping defects or a change of phase. Axes 1, 2 and 3 are x, y and z, which lie along or near each cell's a, b and c. In the polar phase a is the long axis, and c points along the polarisation as counted from the fluorite structure. The tetragonal phase has a cell like the fluorite's, and its fourfold axis is that of its largest shift, which is usually a. d33f is along c, with the plane across it clamped. A mean is a third of the trace. The effective polar frequency is that at which one vibration with all the Born charges' strength would give the ions' part of the permittivity. The shifts are means along axis 3, for a field or a strain along it, and linearity is tested only there. Coordinations are Hoppe's effective ones.", "known_errors": ["Mean errors of r²SCAN+rVV10 against measurements at room temperature, with marks that were set beforehand: monoclinic and polar fluorites' static permittivity, 17% on 4 values (mark 25%); bulk yttria-stabilised zirconia's static permittivity, 21% on 4 values (mark 20%) and 44% on 1 change with doping, which misses; doped tetragonal and cubic films' static permittivity, 41% on 6 values (mark 25%), which misses; yttria-stabilised zirconia's optical permittivity, 9% on 1 value (mark 10%).", "For HfO2 and its alloys alone, the sizes were off by these amounts: static permittivity −31 to +145% (8 values).", "For ZrO2 and its alloys alone, the sizes were off by these amounts: static permittivity −11 to +27% (6 values); optical permittivity +9% (1 value).", "Laboratories differ by up to about half on these permittivities. Stiffnesses, piezoelectric constants, strained films and uncompensated vacancies weren't checked against measurements.", "Against denser k-meshes, in one or two doped cells, the semilocal permittivities, stiffnesses and e33 moved by 0.2% at most, and the shears' e by under 2%, but the one k-point splits tetragonal HfO2's two equal principal values by up to 6%.", "In 16 polar cells VASP, along our DFT code's patterns of shifts, differed on average by 2.9% in the ions' part of ε33, 3.7% in e33 and 0.6% in C33.", "In 3 doped hafnias, the standard deviation between two or three quasi-random arrangements was 0 to 2% in the monoclinic phase's mean static permittivity, 1 to 5% in the polar one's, 18 to 39% in the tetragonal one's and 7 to 43% in e33.", "In 5 doped zirconias, the standard deviation between two or three quasi-random arrangements was 0 to 1% in the monoclinic phase's mean static permittivity, 1 to 10% in the polar one's, 2 to 7% in the tetragonal one's and 3 to 32% in e33."], "doubts": ["Some of these results are doubtful; see the notes after them."], "phases": {"polar orthorhombic (Pca2₁)": {"mean_static_permittivity": {"r²SCAN+rVV10": 21.6, "r²SCAN": 22.2, "PBEsol": 22.8, "LDA": 21.7, "HSE06": 21.4}, "static_permittivity_11_22_33": {"r²SCAN+rVV10": [19.2, 22.2, 23.2], "r²SCAN": [19.8, 23.0, 23.8], "PBEsol": [20.4, 23.9, 24.2], "LDA": [19.3, 22.6, 23.1], "HSE06": [19.1, 22.0, 23.2]}, "mean_optical_permittivity": {"r²SCAN+rVV10": 4.68, "r²SCAN": 4.65, "PBEsol": 5.08, "LDA": 5.09, "HSE06": 4.35}, "e33_C_per_m2": {"r²SCAN+rVV10": -1.22, "r²SCAN": -1.05, "PBEsol": -1.12, "LDA": -1.29, "HSE06": -1.0}, "e31_C_per_m2": {"r²SCAN+rVV10": -1.01, "r²SCAN": -1.25, "PBEsol": -1.0, "LDA": -0.65, "HSE06": -1.3}, "e32_C_per_m2": {"r²SCAN+rVV10": -1.48, "r²SCAN": -1.45, "PBEsol": -1.4, "LDA": -1.39, "HSE06": -1.4}, "e15_C_per_m2": {"r²SCAN+rVV10": -0.15, "r²SCAN": -0.21, "PBEsol": -0.16, "LDA": -0.06, "HSE06": -0.24}, "e24_C_per_m2": {"r²SCAN+rVV10": 0.57, "r²SCAN": 0.55, "PBEsol": 0.6, "LDA": 0.64, "HSE06": 0.48}, "d33_pm_per_V": {"r²SCAN+rVV10": -2.0, "r²SCAN": -1.3, "PBEsol": -1.8, "LDA": -2.5, "HSE06": -1.1}, "d31_pm_per_V": {"r²SCAN+rVV10": -0.9, "r²SCAN": -2.1, "PBEsol": -1.1, "LDA": 0.4, "HSE06": -2.5}, "d32_pm_per_V": {"r²SCAN+rVV10": -2.9, "r²SCAN": -2.7, "PBEsol": -2.9, "LDA": -3.0, "HSE06": -2.4}, "d15_pm_per_V": {"r²SCAN+rVV10": -1.9, "r²SCAN": -2.8, "PBEsol": -2.1, "LDA": -0.8, "HSE06": -3.2}, "d24_pm_per_V": {"r²SCAN+rVV10": 6.5, "r²SCAN": 6.4, "PBEsol": 7.4, "LDA": 7.5, "HSE06": 5.4}, "d33f_pm_per_V": {"r²SCAN+rVV10": -3.22, "r²SCAN": -2.78, "PBEsol": -3.09, "LDA": -3.41, "HSE06": -2.58}, "C11_C22_C33_GPa": {"r²SCAN+rVV10": [368, 375, 378], "r²SCAN": [350, 374, 380], "PBEsol": [351, 360, 364], "LDA": [383, 379, 380], "HSE06": [343, 382, 387]}, "C23_C13_C12_GPa": {"r²SCAN+rVV10": [127, 119, 148], "r²SCAN": [126, 110, 139], "PBEsol": [125, 116, 143], "LDA": [133, 134, 162], "HSE06": [127, 106, 135]}, "C44_C55_C66_GPa": {"r²SCAN+rVV10": [87, 80, 112], "r²SCAN": [86, 76, 108], "PBEsol": [81, 75, 106], "LDA": [85, 82, 114], "HSE06": [88, 74, 108]}, "Hill_bulk_and_shear_moduli_GPa": {"r²SCAN+rVV10": [212, 103], "r²SCAN": [206, 100], "PBEsol": [205, 97], "LDA": [222, 102], "HSE06": [205, 101]}, "gap_eV": {"r²SCAN+rVV10": 3.92, "r²SCAN": 3.99, "PBEsol": 3.53, "LDA": 3.49, "HSE06": 5.14}, "lattice_constants_A": {"r²SCAN+rVV10": [5.249, 5.033, 5.093], "r²SCAN": [5.265, 5.044, 5.108], "PBEsol": [5.244, 5.029, 5.089], "LDA": [5.196, 4.99, 5.045], "HSE06": [5.26, 5.045, 5.106]}, "what_explains_them_in_r²SCAN+rVV10": {"volume_per_cation_site_A3": 33.63, "density_g_per_cm3": 8.973, "by_element": {"Ca": {"coordination": 5.9, "bond_A": 2.305, "bader_charge_e": 1.58, "mean_born_charge_e": 2.54, "shift_against_O_pm_per_MV_per_cm": 0.9, "shift_against_O_pm_per_percent_of_strain": -1.77}, "Hf": {"coordination": 6.6, "bond_A": 2.127, "bader_charge_e": 2.72, "mean_born_charge_e": 5.16, "shift_against_O_pm_per_MV_per_cm": 0.78, "shift_against_O_pm_per_percent_of_strain": -0.89}, "Zr": {"coordination": 6.4, "bond_A": 2.131, "bader_charge_e": 2.68, "mean_born_charge_e": 5.25, "shift_against_O_pm_per_MV_per_cm": 0.86, "shift_against_O_pm_per_percent_of_strain": -1.01}, "O": {"coordination": 3.4, "bond_A": 2.132, "bader_charge_e": -1.36, "mean_born_charge_e": -2.59}}, "largest_shear_stress_that_the_held_shape_leaves_GPa": 0.4, "anions'_mean_polar_shift_A": 0.268, "vacancies'_and_guest_anions'_sites": [{"what": "anion vacancy", "bonded_sites": ["Ca", "Hf", "Hf"], "nearest_dopant_A": 2.0, "nearest_vacancy_A": 6.9}, {"what": "anion vacancy", "bonded_sites": ["Ca", "Hf", "Zr"], "nearest_dopant_A": 2.0, "nearest_vacancy_A": 6.9}], "effective_polar_frequency_per_cm": 304, "ions'_part_of_the_permittivity_33": {"linear": 18.6, "between fields of ±1 MV/cm": 18.6}, "with_the_ions_clamped": {"e33_C_per_m2": 0.54, "C33_GPa": 426}, "ions'_part_of_e33_C_per_m2": {"linear": -1.76, "between strains of ±0.5%": -1.76}}}, "tetragonal (P4₂/nmc)": {"mean_static_permittivity": {"r²SCAN+rVV10": 30.8, "r²SCAN": 31.7, "PBEsol": 32.6, "LDA": 34.5, "HSE06": 33.5}, "static_permittivity's_principal_values": {"r²SCAN+rVV10": [25.9, 28.4, 38.1], "r²SCAN": [27.0, 28.9, 39.1], "PBEsol": [27.0, 30.9, 39.8], "LDA": [25.1, 33.9, 44.4], "HSE06": [24.9, 31.9, 43.7]}, "mean_optical_permittivity": {"r²SCAN+rVV10": 4.71, "r²SCAN": 4.68, "PBEsol": 5.11, "LDA": 5.13, "HSE06": 4.39}, "Hill_bulk_and_shear_moduli_GPa": {"r²SCAN+rVV10": [210, 84]}, "gap_eV": {"r²SCAN+rVV10": 4.52, "r²SCAN": 4.53, "PBEsol": 4.01, "LDA": 4.04, "HSE06": 5.79}, "lattice_constants_A": {"r²SCAN+rVV10": [5.138, 5.096, 5.095], "r²SCAN": [5.155, 5.108, 5.108], "PBEsol": [5.131, 5.092, 5.091], "LDA": [5.082, 5.049, 5.046], "HSE06": [5.155, 5.105, 5.098]}, "share_of_Hf_and_Zr_with_eight_bonds_of_those_that_vacancies_allow": {"r²SCAN+rVV10": 0.44, "r²SCAN": 0.36, "PBEsol": 0.4, "LDA": 0.53, "HSE06": 0.49}, "what_explains_them_in_r²SCAN+rVV10": {"volume_per_cation_site_A3": 33.35, "density_g_per_cm3": 9.05, "by_element": {"Ca": {"coordination": 6.7, "bond_A": 2.359, "bader_charge_e": 1.6, "mean_born_charge_e": 2.54, "shift_against_O_pm_per_MV_per_cm": 1.43}, "Hf": {"coordination": 6.7, "bond_A": 2.132, "bader_charge_e": 2.73, "mean_born_charge_e": 5.2, "shift_against_O_pm_per_MV_per_cm": 1.32}, "Zr": {"coordination": 6.8, "bond_A": 2.155, "bader_charge_e": 2.69, "mean_born_charge_e": 5.3, "shift_against_O_pm_per_MV_per_cm": 2.02}, "O": {"coordination": 3.4, "bond_A": 2.145, "bader_charge_e": -1.37, "mean_born_charge_e": -2.61}}, "largest_shear_stress_that_the_held_shape_leaves_GPa": 0.5, "anions'_mean_tetragonal_shift_along_a_b_c_A": [0.21, 0.04, 0.08], "vacancies'_and_guest_anions'_sites": [{"what": "anion vacancy", "bonded_sites": ["Ca", "Hf", "Zr", "Zr"], "nearest_dopant_A": 2.1, "nearest_vacancy_A": 3.3}, {"what": "anion vacancy", "bonded_sites": ["Ca", "Hf", "Hf", "Hf"], "nearest_dopant_A": 2.1, "nearest_vacancy_A": 3.3}], "effective_polar_frequency_per_cm": 245, "ions'_part_of_the_permittivity_33": {"linear": 30.5, "between fields of ±1 MV/cm": 37.1}}}, "monoclinic (P2₁/c)": {"mean_static_permittivity": {"r²SCAN+rVV10": 17.4, "r²SCAN": 17.9, "PBEsol": 18.4, "LDA": 17.4, "HSE06": 17.2}, "static_permittivity's_principal_values": {"r²SCAN+rVV10": [14.6, 18.3, 19.3], "r²SCAN": [15.1, 18.8, 19.7], "PBEsol": [15.5, 19.3, 20.4], "LDA": [14.6, 18.3, 19.4], "HSE06": [14.9, 18.0, 18.8]}, "mean_optical_permittivity": {"r²SCAN+rVV10": 4.53, "r²SCAN": 4.49, "PBEsol": 4.89, "LDA": 4.92, "HSE06": 4.21}, "Hill_bulk_and_shear_moduli_GPa": {"r²SCAN+rVV10": [184, 93]}, "gap_eV": {"r²SCAN+rVV10": 4.15, "r²SCAN": 4.23, "PBEsol": 3.73, "LDA": 3.67, "HSE06": 5.37}, "lattice_constants_A": {"r²SCAN+rVV10": [5.285, 5.116, 5.208], "r²SCAN": [5.314, 5.138, 5.209], "PBEsol": [5.291, 5.121, 5.199], "LDA": [5.242, 5.077, 5.16], "HSE06": [5.317, 5.147, 5.2]}, "what_explains_them_in_r²SCAN+rVV10": {"angles_deg": [90.0, 90.0, 99.2], "volume_per_cation_site_A3": 34.75, "density_g_per_cm3": 8.686, "by_element": {"Ca": {"coordination": 5.8, "bond_A": 2.275, "bader_charge_e": 1.58, "mean_born_charge_e": 2.54, "shift_against_O_pm_per_MV_per_cm": 0.5}, "Hf": {"coordination": 6.6, "bond_A": 2.124, "bader_charge_e": 2.72, "mean_born_charge_e": 5.1, "shift_against_O_pm_per_MV_per_cm": 0.52}, "Zr": {"coordination": 6.4, "bond_A": 2.125, "bader_charge_e": 2.67, "mean_born_charge_e": 5.16, "shift_against_O_pm_per_MV_per_cm": 0.54}, "O": {"coordination": 3.4, "bond_A": 2.13, "bader_charge_e": -1.36, "mean_born_charge_e": -2.56}}, "largest_shear_stress_that_the_held_shape_leaves_GPa": 0.3, "vacancies'_and_guest_anions'_sites": [{"what": "anion vacancy", "bonded_sites": ["Ca", "Hf", "Zr"], "nearest_dopant_A": 2.1, "nearest_vacancy_A": 7.5}, {"what": "anion vacancy", "bonded_sites": ["Ca", "Hf", "Zr"], "nearest_dopant_A": 2.1, "nearest_vacancy_A": 7.5}], "effective_polar_frequency_per_cm": 342, "ions'_part_of_the_permittivity_33": {"linear": 13.7, "between fields of ±1 MV/cm": 13.7}}}}, "changes": {"from": "Hf0.75Zr0.25O2, stress-free", "the polar phase's mean static permittivity": {"r²SCAN+rVV10": -0.3, "r²SCAN": -0.4, "PBEsol": -0.4, "LDA": -0.2, "HSE06": -0.3, "methods_agree_on_the_sign": "too close to tell"}, "the polar phase's e33, in C/m²": {"r²SCAN+rVV10": 0.24, "r²SCAN": 0.27, "PBEsol": 0.27, "LDA": 0.25, "HSE06": 0.32, "methods_agree_on_the_sign": "yes"}, "the polar phase's d33 with its plane clamped, in pm/V": {"r²SCAN+rVV10": 0.42, "r²SCAN": 0.5, "PBEsol": 0.52, "LDA": 0.48, "HSE06": 0.63, "methods_agree_on_the_sign": "yes"}, "the tetragonal phase's mean static permittivity": {"r²SCAN+rVV10": -38.1, "r²SCAN": -64.6, "PBEsol": -40.3, "LDA": -16.1, "HSE06": -37.6, "methods_agree_on_the_sign": "yes"}, "the monoclinic phase's mean static permittivity": {"r²SCAN+rVV10": -0.5, "r²SCAN": -0.3, "PBEsol": -0.4, "LDA": -0.6, "HSE06": -0.3, "methods_agree_on_the_sign": "yes"}}, "r²SCAN+rVV10_structure_of_the_polar_phase": {"cell_A": [[10.498, 0.0, 0.0], [0.0, 10.065, 0.0], [0.0, 0.0, 10.186]], "fractional_positions": {"Ca": "0.9877 0.9929 0.9914; 0.7621 0.4901 0.7463", "Hf": "0.9826 0.9893 0.5040; 0.0182 0.7578 0.2499; 0.9801 0.4929 0.5025; 0.0127 0.2586 0.7470; 0.7697 0.9942 0.2535; 0.7414 0.7681 0.0188; 0.7345 0.7593 0.4969; 0.7667 0.4933 0.2498; 0.7318 0.2576 0.5023; 0.4833 0.9889 0.9973; 0.4993 0.7643 0.7392; 0.5151 0.7586 0.2498; 0.4915 0.4924 0.0028; 0.4864 0.4867 0.5020; 0.5187 0.2578 0.7506; 0.5176 0.2576 0.2504; 0.2572 0.9902 0.7536; 0.2644 0.9888 0.2513; 0.2336 0.7572 0.0010; 0.2307 0.7576 0.4982; 0.2686 0.4901 0.2477; 0.2524 0.2634 0.9900; 0.2343 0.2566 0.4984", "Zr": "0.0151 0.7547 0.7518; 0.9847 0.4867 0.9957; 0.0095 0.2665 0.2672; 0.7659 0.9865 0.7468; 0.7352 0.2563 0.0020; 0.4823 0.9935 0.4979; 0.2667 0.4914 0.7460", "O": "0.8552 0.8421 0.8717; 0.8816 0.8488 0.6234; 0.8686 0.8561 0.3772; 0.8773 0.8472 0.1344; 0.9395 0.5887 0.8252; 0.8213 0.5935 0.5525; 0.9360 0.5867 0.3142; 0.8119 0.5861 0.0614; 0.8795 0.3343 0.8827; 0.8841 0.3487 0.6204; 0.8641 0.3565 0.3778; 0.8873 0.3585 0.1313; 0.9303 0.0828 0.7888; 0.8101 0.0818 0.5582; 0.9368 0.0896 0.3210; 0.8210 0.0997 0.0846; 0.6118 0.8629 0.8764; 0.6274 0.8892 0.6256; 0.6148 0.8927 0.3748; 0.6326 0.9024 0.1270; 0.5756 0.6514 0.5829; 0.6835 0.6625 0.3160; 0.5717 0.6603 0.0718; 0.6131 0.3853 0.8810; 0.6243 0.3839 0.6203; 0.6179 0.3958 0.3740; 0.6359 0.3928 0.1279; 0.6754 0.1458 0.8288; 0.5672 0.1525 0.5760; 0.6804 0.1594 0.3233; 0.5603 0.1566 0.0734; 0.3628 0.8572 0.8729; 0.3752 0.8582 0.6222; 0.3656 0.8522 0.3728; 0.3865 0.8558 0.1219; 0.4547 0.5920 0.8235; 0.3255 0.5951 0.5728; 0.4337 0.5883 0.3191; 0.3179 0.5855 0.0695; 0.3719 0.3600 0.8707; 0.3824 0.3520 0.6226; 0.3665 0.3551 0.3730; 0.3888 0.3558 0.1231; 0.4241 0.0931 0.8255; 0.3133 0.0917 0.5749; 0.4299 0.0914 0.3217; 0.3051 0.0885 0.0711; 0.1217 0.8810 0.8703; 0.1310 0.8952 0.6231; 0.1160 0.8929 0.3769; 0.1391 0.8859 0.1304; 0.1919 0.6549 0.8220; 0.0727 0.6552 0.5727; 0.1854 0.6562 0.3222; 0.0719 0.6497 0.0759; 0.1251 0.3927 0.8744; 0.1349 0.3917 0.6249; 0.1177 0.3986 0.3759; 0.1345 0.3571 0.1224; 0.1683 0.1492 0.8416; 0.0673 0.1609 0.5641; 0.1800 0.1579 0.3168"}}, "notes_on_the_results": {"doubts": ["In every method the tetragonal cell has distorted with the cell's own period, and only 36 to 53% of the Hf and Zr that could have eight bonds keep them. That can halve its permittivity.", "The tetragonal phase's ions don't respond linearly to fields of ±1 MV/cm in r²SCAN+rVV10, so its linear values may hold only for much smaller ones."]}, "run_times": ["one phase's search with PET-MAD, and its r²SCAN+rVV10 relaxations in our DFT code, 6 runs (94 atoms): 663 to 7,008 s each on 8 vCPUs (AMD EPYC, Intel Xeon).", "r²SCAN+rVV10 relaxations and responses to fields and strains, for 3 phases, in our DFT code (94 atoms): 5,540 s on 16 vCPUs (Intel Xeon).", "the phases relaxed again in r²SCAN, in our DFT code, with steps from PET-MAD (94 atoms): 145 s on 8 vCPUs (AMD EPYC).", "r²SCAN relaxations and responses to fields and strains, for 3 phases, in our DFT code (94 atoms): 2,477 s on 16 vCPUs (Intel Xeon).", "the phases relaxed again in PBEsol, in our DFT code, with steps from PET-MAD (94 atoms): 259 s on 8 vCPUs (Intel Xeon).", "PBEsol relaxations and responses to fields and strains, for 3 phases, in our DFT code (94 atoms): 3,729 s on 16 vCPUs (Intel Xeon).", "the phases relaxed again in LDA, in our DFT code, with steps from PET-MAD (94 atoms): 171 s on 8 vCPUs (Intel Xeon).", "LDA relaxations and responses to fields and strains, for 3 phases, in our DFT code (94 atoms): 2,384 s on 16 vCPUs (Intel Xeon).", "HSE06 relaxations and responses to fields and strains, for 3 phases, in our DFT code (94 atoms): 486 s on one H100."]}